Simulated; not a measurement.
{"formula": "Ac2UO6", "space_group": "Immm", "property": "orbital make-up of the electronic states", "method": {"name": "r²SCAN, with Löwdin's projections of the states", "program": "our DFT code", "known_error": "In our tests on 61 crystals, our DFT code and VASP agreed within 0.05 eV on a centre and 1 point on a share nine times in ten, but another choice of orbitals often changes a share by 10 to 60% of itself, and typically moves a centre by 0.1 eV, or by 0.3 for an early metal's d and 0.7 for a metal's p."}, "notes": ["Our DFT code projects the states on free atoms' orbitals, made orthogonal by Löwdin's method, and our own script averages over energy, so counts and shares are approximate.", "A shell's centre is the mean energy of the middle 80% of its filled states, over all its element's atoms, and its marks are the means around their 10% and 90% points. Its count includes its share of the bonds, so a formally empty shell has one too.", "What a shell has below the lowest energy that is counted, as in the 2s bands of N, O and F, is left out, so its count can be short.", "Energies are from the valence-band top, and states are counted down to −12 eV. A shell may have gaps between its marks, so its centre is a mean and needn't be a level. Weight in a distant band can pull a mark far out, and the centre too.", "In reality the 5f states of U are much changed by spin–orbit coupling and by correlation, which are left out, so their figures are only a rough guide.", "The shares of the highest filled and the lowest empty state are means over any states that are degenerate with them. Those within 0.3 eV can differ, since a flatter band nearby can outweigh that state.", "The rest of the states lies in shells that aren't named, such as most elements' outer s, or in no orbital, as between the atoms. Most metals' empty p shells aren't projected on, so their neighbours' counts and shares take in part of that weight.", "The d shells of Ac and U are wide enough to take in part of the neighbours' states, so their weight in the filled states can be too high.", "The f shell of Ac is empty in the free atom, so its count is mixed in from other states, and its weight in the filled states depends much on the projection.", "The remaining notes are on the crystal's structure and ground state.", "Where empty 5f levels set the gap, that in r²SCAN can be far narrower than a hybrid functional's, and we haven't tested it against measurement.", "With spin–orbit coupling a gap in r²SCAN is usually too narrow, so it needn't be nearer the real one than the gap without."], "structure": {"cell": {"a": 4.047, "b": 5.732, "c": 11.775}, "sites": [["Ac", "4i", 0, 0, 0.3375], ["U", "2a", 0, 0, 0], ["O", "4h", 0, 0.2849, 0.5], ["O", "8l", 0, 0.2277, 0.1445]], "relaxed_in": "r²SCAN", "starting_structure": "a calculated one from the Alexandria database"}, "values": {"filled_shells": {"Ac 6d": {"electrons_per_atom": 1.0, "centre_eV": -2.48, "lower_mark_eV": -3.8, "upper_mark_eV": -0.9}, "Ac 5f": {"electrons_per_atom": 0.4, "centre_eV": -1.72, "lower_mark_eV": -4.7, "upper_mark_eV": -0.4}, "U 6d": {"electrons_per_atom": 1.6, "centre_eV": -3.18, "lower_mark_eV": -3.9, "upper_mark_eV": -1.8}, "U 5f": {"electrons_per_atom": 2.4, "centre_eV": -1.66, "lower_mark_eV": -2.8, "upper_mark_eV": -0.7}, "O 2p": {"electrons_per_atom": 4.6, "centre_eV": -1.87, "lower_mark_eV": -3.5, "upper_mark_eV": -0.4}}, "shares_within_0.3_eV_of_the_valence_band_top_percent": {"O 2p": 88, "Ac 5f": 3, "U 5f": 2, "Ac 6d": 2, "U 6d": 1, "the rest": 4}, "shares_within_0.3_eV_of_the_conduction_band_bottom_percent": {"U 5f": 95, "O 2p": 3, "the rest": 1}, "shares_of_the_highest_filled_state_percent": {"O 2p": 92, "Ac 5f": 3, "Ac 6d": 2, "U 5f": 1, "the rest": 3}, "shares_of_the_lowest_empty_state_percent": {"U 5f": 97, "O 2p": 2, "Ac 6d": 1, "the rest": 1}}, "ground_state": {"method": "r²SCAN", "program": "our DFT code", "energy_above_hull_meV_per_atom": 0, "magnetic_order": "none"}, "run_times": {"this_property": ["Our DFT code, r²SCAN single point with density of states (9 atoms, 7×7×7 k-mesh, 15×15×15 k-mesh for the density of states): 42 s on 16 vCPUs (Intel Xeon)."]}}